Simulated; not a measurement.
{"material": "amorphous Si₀.₉Al₀.₁O₁.₁₉N₀.₅₁ on 4H-SiC", "family": "amorphous insulators on GaN and silicon carbide", "design": {"channel": "4H-SiC", "host": "Si", "guest": "Al", "share": 0.1, "nitrogen": 0.3}, "what": "one periodic stack of amorphous Si₀.₉Al₀.₁O₁.₁₉N₀.₅₁ and 4H-SiC(0001), with two interfaces", "formula": "Al4C120H24N24O56Si157", "method": "Quenched from the melt with the learned potential PET-MAD, and partly relaxed in r²SCAN with the channel's inner planes held. The barriers use this stack's line-up, HSE06 edges for the channel, and dielectric-dependent PBE0 edges for the vibrating glass. The channel is two mirrored halves, whose backs are capped with hydrogen and face each other across a gap.", "check_against_measurements": {"summary": "Barriers for holes were compared with 18 photoemission values from three groups, mostly of simple oxides on GaN. A change of insulator within one group's values was 0.63 eV off, against 1.03 eV for predicting no change, but among the metal oxides alone it was hardly better than predicting no change. Barriers for electrons failed the same check (1.6 eV off, no better than no change), and oxynitrides, the interface's own dipole and the other properties are unchecked.", "properties": {"barrier for holes": {"bar": "missed, with an error in a change of 0.63 eV, where 0.5 was allowed and predicting no change gives 1.03", "least_change_taken_as_resolved": "0.65 eV"}}, "failed": {"barrier for electrons": "an error in a change of 1.63 eV, against a bar of 0.50 and 1.60 for predicting no change"}}, "known_limit": "Against 12 measured cases on GaN and SiC, ten of this method's conduction edges were within about 0.8 eV, as often high as low. MgO's was about 3 eV too low, and that of an oxide of Al and Ti 1.5 eV too high. So a change in the barrier for electrons between insulators was no better than predicting none.", "caveats": ["By our own rule, a cell is partly crystallised if its cations' strongest Bragg peak is over half a perfect crystal's. Glassy ones have 0.15 to 0.4 of it, and some lie between.", "The hybrid's gaps of these glasses can miss those of real films by about 2 eV either way. Silica's is 9.9 eV against a measured 8.9 (Afanas'ev and Stesmans, 2000), and MgO's barriers on GaN are 2.3 eV for holes and 0.1 for electrons, against a measured 1.2 and 2.8 (Supardan and colleagues, 2019)."], "against_photoemission": "This very pair wasn't compared. In the check's SiO₂ on 4H-SiC, the insulator's conduction edge over the channel's valence edge is 0.13 eV above one group's measured value, and the barrier for holes is 0.88 eV above one group's measured value. Nitrogen moves the valence edge, and this design may miss by another amount.", "quench_ps": 13.8, "partly_crystallised": false, "strongest_bragg_peak_of_the_cations": 0.259, "barriers_ev": {"electrons": 2.818, "holes": 1.148}, "r2scan_gap_at_one_k_point_ev": 1.512, "largest_force_left_ev_angstrom": 0.06, "structure_from_learned_potential": {"lattice_angstrom": [[9.228, 5.328, 0.0], [-9.228, 5.328, 0.0], [0.0, 0.0, 45.04]], "sites_fractional": [["Si", 0.0091, 0.5039, 0.6088], ["Si", 0.1666, 0.8322, 0.6068], ["Si", 0.9952, 0.9907, 0.6077], ["Si", 0.1623, 0.3227, 0.6099], ["Si", 0.3351, 0.6732, 0.6065], ["Si", 0.3288, 0.1623, 0.6085], ["Si", 0.5109, 0.503, 0.6093], ["Si", 0.6667, 0.8349, 0.6075], ["Si", 0.5063, 0.0062, 0.6089], ["Si", 0.6705, 0.3328, 0.6073], ["Si", 0.8388, 0.6634, 0.6078], ["Si", 0.8333, 0.1707, 0.6067], ["C", 0.1678, 0.6675, 0.5923], ["C", 0.3359, 0.0002, 0.5952], ["C", 0.163, 0.1605, 0.5939], ["C", 0.3357, 0.4982, 0.5984], ["C", 0.5026, 0.8373, 0.5938], ["C", 0.4998, 0.3322, 0.5958], ["C", 0.6712, 0.6675, 0.5943], ["C", 0.8347, 0.0016, 0.5948], ["C", 0.6675, 0.1681, 0.5925], ["C", 0.8379, 0.4983, 0.5942], ["C", 0.9995, 0.8306, 0.5935], ["C", 0.0046, 0.3352, 0.5951], ["Si", 0.1664, 0.6668, 0.5516], ["Si", 0.3341, 0.0001, 0.5527], ["Si", 0.1654, 0.1652, 0.5523], ["Si", 0.3337, 0.4992, 0.5534], ["Si", 0.5004, 0.8347, 0.5522], ["Si", 0.4998, 0.3333, 0.5528], ["Si", 0.6673, 0.6664, 0.5524], ["Si", 0.8338, 0.0003, 0.5524], ["Si", 0.6665, 0.1669, 0.5517], ["Si", 0.8345, 0.4997, 0.5523], ["Si", 0.9996, 0.8328, 0.5519], ["Si", 0.001, 0.334, 0.5527], ["C", 0.1667, 0.5, 0.5387], ["C", 0.3333, 0.8333, 0.5387], ["C", 0.1667, 1.0, 0.5387], ["C", 0.3333, 0.3333, 0.5387], ["C", 0.5, 0.6667, 0.5387], ["C", 0.5, 0.1667, 0.5387], ["C", 0.6667, 0.5, 0.5387], ["C", 0.8333, 0.8333, 0.5387], ["C", 0.6667, 1.0, 0.5387], ["C", 0.8333, 0.3333, 0.5387], ["C", 0.0, 0.6667, 0.5387], ["C", 0.0, 0.1667, 0.5387], ["Si", 0.1667, 0.5, 0.4966], ["Si", 0.3333, 0.8333, 0.4966], ["Si", 0.1667, 1.0, 0.4966], ["Si", 0.3333, 0.3333, 0.4966], ["Si", 0.5, 0.6667, 0.4966], ["Si", 0.5, 0.1667, 0.4966], ["Si", 0.6667, 0.5, 0.4966], ["Si", 0.8333, 0.8333, 0.4966], ["Si", 0.6667, 1.0, 0.4966], ["Si", 0.8333, 0.3333, 0.4966], ["Si", 0.0, 0.6667, 0.4966], ["Si", 0.0, 0.1667, 0.4966], ["C", 0.1667, 0.6667, 0.4826], ["C", 0.3333, 0.0, 0.4826], ["C", 0.1667, 0.1667, 0.4826], ["C", 0.3333, 0.5, 0.4826], ["C", 0.5, 0.8333, 0.4826], ["C", 0.5, 0.3333, 0.4826], ["C", 0.6667, 0.6667, 0.4826], ["C", 0.8333, 0.0, 0.4826], ["C", 0.6667, 0.1667, 0.4826], ["C", 0.8333, 0.5, 0.4826], ["C", 0.0, 0.8333, 0.4826], ["C", 0.0, 0.3333, 0.4826], ["Si", 0.1667, 0.6667, 0.4407], ["Si", 0.3333, 0.0, 0.4407], ["Si", 0.1667, 0.1667, 0.4407], ["Si", 0.3333, 0.5, 0.4407], ["Si", 0.5, 0.8333, 0.4407], ["Si", 0.5, 0.3333, 0.4407], ["Si", 0.6667, 0.6667, 0.4407], ["Si", 0.8333, 0.0, 0.4407], ["Si", 0.6667, 0.1667, 0.4407], ["Si", 0.8333, 0.5, 0.4407], ["Si", 0.0, 0.8333, 0.4407], ["Si", 0.0, 0.3333, 0.4407], ["C", 1.0, 0.5, 0.4269], ["C", 0.1667, 0.8333, 0.4269], ["C", 0.0, 0.0, 0.4269], ["C", 0.1667, 0.3333, 0.4269], ["C", 0.3333, 0.6667, 0.4269], ["C", 0.3333, 0.1667, 0.4269], ["C", 0.5, 0.5, 0.4269], ["C", 0.6667, 0.8333, 0.4269], ["C", 0.5, 1.0, 0.4269], ["C", 0.6667, 0.3333, 0.4269], ["C", 0.8333, 0.6667, 0.4269], ["C", 0.8333, 0.1667, 0.4269], ["Si", 1.0, 0.5, 0.3848], ["Si", 0.1667, 0.8333, 0.3848], ["Si", 0.0, 0.0, 0.3848], ["Si", 0.1667, 0.3333, 0.3848], ["Si", 0.3333, 0.6667, 0.3848], ["Si", 0.3333, 0.1667, 0.3848], ["Si", 0.5, 0.5, 0.3848], ["Si", 0.6667, 0.8333, 0.3848], ["Si", 0.5, 1.0, 0.3848], ["Si", 0.6667, 0.3333, 0.3848], ["Si", 0.8333, 0.6667, 0.3848], ["Si", 0.8333, 0.1667, 0.3848], ["C", 0.1667, 0.6667, 0.3708], ["C", 0.3333, 0.0, 0.3708], ["C", 0.1667, 0.1667, 0.3708], ["C", 0.3333, 0.5, 0.3708], ["C", 0.5, 0.8333, 0.3708], ["C", 0.5, 0.3333, 0.3708], ["C", 0.6667, 0.6667, 0.3708], ["C", 0.8333, 0.0, 0.3708], ["C", 0.6667, 0.1667, 0.3708], ["C", 0.8333, 0.5, 0.3708], ["C", 0.0, 0.8333, 0.3708], ["C", 0.0, 0.3333, 0.3708], ["H", 0.1667, 0.6667, 0.3471], ["H", 0.3333, 0.0, 0.3471], ["H", 0.1667, 0.1667, 0.3471], ["H", 0.3333, 0.5, 0.3471], ["H", 0.5, 0.8333, 0.3471], ["H", 0.5, 0.3333, 0.3471], ["H", 0.6667, 0.6667, 0.3471], ["H", 0.8333, 0.0, 0.3471], ["H", 0.6667, 0.1667, 0.3471], ["H", 0.8333, 0.5, 0.3471], ["H", 0.0, 0.8333, 0.3471], ["H", 0.0, 0.3333, 0.3471], ["Si", 0.9934, 0.5058, 0.9982], ["Si", 0.1695, 0.8441, 0.0007], ["Si", 0.0003, 0.0045, 0.0008], ["Si", 0.1653, 0.3372, 0.9982], ["Si", 0.3286, 0.6616, 0.9969], ["Si", 0.335, 0.1717, 0.0014], ["Si", 0.5005, 0.5002, 0.0013], ["Si", 0.6661, 0.8313, 0.0007], ["Si", 0.5012, 0.003, 0.0002], ["Si", 0.6668, 0.3329, 0.9979], ["Si", 0.83, 0.6675, 0.002], ["Si", 0.8341, 0.1676, 0.0004], ["C", 0.1661, 0.6703, 0.0115], ["C", 0.3371, 0.0051, 0.015], ["C", 0.1669, 0.1721, 0.0145], ["C", 0.3316, 0.5001, 0.0129], ["C", 0.4959, 0.831, 0.0118], ["C", 0.502, 0.3352, 0.0139], ["C", 0.6641, 0.6667, 0.0161], ["C", 0.8319, 0.0003, 0.0141], ["C", 0.6681, 0.1673, 0.014], ["C", 0.8299, 0.5003, 0.014], ["C", 0.9991, 0.836, 0.0142], ["C", 0.9995, 0.3389, 0.0127], ["Si", 0.1667, 0.6671, 0.055], ["Si", 0.3343, 0.001, 0.0564], ["Si", 0.1667, 0.1683, 0.0561], ["Si", 0.3326, 0.4998, 0.0555], ["Si", 0.4986, 0.8323, 0.0552], ["Si", 0.5007, 0.3337, 0.0559], ["Si", 0.6662, 0.6665, 0.0569], ["Si", 0.8331, 0.9999, 0.0561], ["Si", 0.6671, 0.167, 0.0558], ["Si", 0.8326, 0.4993, 0.0558], ["Si", 0.9999, 0.834, 0.0561], ["Si", 0.9999, 0.3346, 0.0553], ["C", 0.1667, 0.5, 0.0698], ["C", 0.3333, 0.8333, 0.0698], ["C", 0.1667, 1.0, 0.0698], ["C", 0.3333, 0.3333, 0.0698], ["C", 0.5, 0.6667, 0.0698], ["C", 0.5, 0.1667, 0.0698], ["C", 0.6667, 0.5, 0.0698], ["C", 0.8333, 0.8333, 0.0698], ["C", 0.6667, 1.0, 0.0698], ["C", 0.8333, 0.3333, 0.0698], ["C", 0.0, 0.6667, 0.0698], ["C", 0.0, 0.1667, 0.0698], ["Si", 0.1667, 0.5, 0.1118], ["Si", 0.3333, 0.8333, 0.1118], ["Si", 0.1667, 1.0, 0.1118], ["Si", 0.3333, 0.3333, 0.1118], ["Si", 0.5, 0.6667, 0.1118], ["Si", 0.5, 0.1667, 0.1118], ["Si", 0.6667, 0.5, 0.1118], ["Si", 0.8333, 0.8333, 0.1118], ["Si", 0.6667, 1.0, 0.1118], ["Si", 0.8333, 0.3333, 0.1118], ["Si", 0.0, 0.6667, 0.1118], ["Si", 0.0, 0.1667, 0.1118], ["C", 0.1667, 0.6667, 0.1258], ["C", 0.3333, 0.0, 0.1258], ["C", 0.1667, 0.1667, 0.1258], ["C", 0.3333, 0.5, 0.1258], ["C", 0.5, 0.8333, 0.1258], ["C", 0.5, 0.3333, 0.1258], ["C", 0.6667, 0.6667, 0.1258], ["C", 0.8333, 0.0, 0.1258], ["C", 0.6667, 0.1667, 0.1258], ["C", 0.8333, 0.5, 0.1258], ["C", 0.0, 0.8333, 0.1258], ["C", 0.0, 0.3333, 0.1258], ["Si", 0.1667, 0.6667, 0.1677], ["Si", 0.3333, 0.0, 0.1677], ["Si", 0.1667, 0.1667, 0.1677], ["Si", 0.3333, 0.5, 0.1677], ["Si", 0.5, 0.8333, 0.1677], ["Si", 0.5, 0.3333, 0.1677], ["Si", 0.6667, 0.6667, 0.1677], ["Si", 0.8333, 0.0, 0.1677], ["Si", 0.6667, 0.1667, 0.1677], ["Si", 0.8333, 0.5, 0.1677], ["Si", 0.0, 0.8333, 0.1677], ["Si", 0.0, 0.3333, 0.1677], ["C", 1.0, 0.5, 0.1816], ["C", 0.1667, 0.8333, 0.1816], ["C", 0.0, 0.0, 0.1816], ["C", 0.1667, 0.3333, 0.1816], ["C", 0.3333, 0.6667, 0.1816], ["C", 0.3333, 0.1667, 0.1816], ["C", 0.5, 0.5, 0.1816], ["C", 0.6667, 0.8333, 0.1816], ["C", 0.5, 1.0, 0.1816], ["C", 0.6667, 0.3333, 0.1816], ["C", 0.8333, 0.6667, 0.1816], ["C", 0.8333, 0.1667, 0.1816], ["Si", 1.0, 0.5, 0.2236], ["Si", 0.1667, 0.8333, 0.2236], ["Si", 0.0, 0.0, 0.2236], ["Si", 0.1667, 0.3333, 0.2236], ["Si", 0.3333, 0.6667, 0.2236], ["Si", 0.3333, 0.1667, 0.2236], ["Si", 0.5, 0.5, 0.2236], ["Si", 0.6667, 0.8333, 0.2236], ["Si", 0.5, 1.0, 0.2236], ["Si", 0.6667, 0.3333, 0.2236], ["Si", 0.8333, 0.6667, 0.2236], ["Si", 0.8333, 0.1667, 0.2236], ["C", 0.1667, 0.6667, 0.2376], ["C", 0.3333, 0.0, 0.2376], ["C", 0.1667, 0.1667, 0.2376], ["C", 0.3333, 0.5, 0.2376], ["C", 0.5, 0.8333, 0.2376], ["C", 0.5, 0.3333, 0.2376], ["C", 0.6667, 0.6667, 0.2376], ["C", 0.8333, 0.0, 0.2376], ["C", 0.6667, 0.1667, 0.2376], ["C", 0.8333, 0.5, 0.2376], ["C", 0.0, 0.8333, 0.2376], ["C", 0.0, 0.3333, 0.2376], ["H", 0.1667, 0.6667, 0.2614], ["H", 0.3333, 0.0, 0.2614], ["H", 0.1667, 0.1667, 0.2614], ["H", 0.3333, 0.5, 0.2614], ["H", 0.5, 0.8333, 0.2614], ["H", 0.5, 0.3333, 0.2614], ["H", 0.6667, 0.6667, 0.2614], ["H", 0.8333, 0.0, 0.2614], ["H", 0.6667, 0.1667, 0.2614], ["H", 0.8333, 0.5, 0.2614], ["H", 0.0, 0.8333, 0.2614], ["H", 0.0, 0.3333, 0.2614], ["Si", 0.8139, 0.0946, 0.7869], ["Si", 0.1449, 0.2139, 0.778], ["Si", 0.7393, 0.9506, 0.8458], ["O", 0.3232, 0.1656, 0.9649], ["O", 0.968, 0.155, 0.9133], ["Si", 0.3686, 0.9759, 0.7574], ["Si", 0.5702, 0.9788, 0.893], ["O", 0.6309, 0.1327, 0.9119], ["Si", 0.9993, 0.8036, 0.663], ["N", 0.172, 0.0199, 0.9135], ["O", 0.4265, 0.6044, 0.6789], ["O", 0.1791, 0.3823, 0.7704], ["O", 0.2888, 0.799, 0.8384], ["N", 0.5056, 0.5628, 0.805], ["Si", 0.9266, 0.6284, 0.8637], ["O", 0.8071, 0.6621, 0.966], ["O", 0.3263, 0.704, 0.6414], ["N", 0.6655, 0.8346, 0.6449], ["O", 0.8671, 0.0596, 0.6863], ["O", 0.2031, 0.1526, 0.7518], ["O", 0.0483, 0.5271, 0.7494], ["Si", 0.6659, 0.6614, 0.9522], ["O", 0.6785, 0.3954, 0.7973], ["O", 0.2376, 0.262, 0.8078], ["O", 0.5126, 0.015, 0.9634], ["O", 0.8169, 0.1826, 0.6421], ["O", 0.2966, 0.1521, 0.6444], ["O", 0.274, 0.5291, 0.7257], ["O", 0.6412, 0.8907, 0.9089], ["Si", 0.1822, 0.6849, 0.6581], ["O", 0.0427, 0.5576, 0.8509], ["Si", 0.8105, 0.9093, 0.6703], ["Si", 0.6375, 0.2546, 0.7765], ["O", 0.6883, 0.4766, 0.6966], ["Si", 0.8375, 0.152, 0.7117], ["O", 0.0116, 0.7363, 0.9276], ["Si", 0.1061, 0.6468, 0.775], ["Si", 0.1861, 0.8253, 0.7169], ["O", 0.5335, 0.0439, 0.6448], ["Si", 0.2239, 0.4936, 0.9366], ["O", 0.4818, 0.9176, 0.7613], ["Si", 0.6099, 0.1647, 0.9454], ["N", 0.1094, 0.5213, 0.9137], ["N", 0.9922, 0.966, 0.6493], ["O", 0.616, 0.7686, 0.7607], ["Al", 0.4965, 0.4597, 0.908], ["N", 0.7424, 0.757, 0.6902], ["Al", 0.6102, 0.6033, 0.8409], ["N", 0.6761, 0.7802, 0.8588], ["N", 0.6458, 0.636, 0.9155], ["O", 0.8492, 0.1586, 0.9637], ["Al", 0.3099, 0.4528, 0.8066], ["O", 0.4259, 0.2944, 0.7128], ["O", 0.1657, 0.1273, 0.6951], ["Si", 0.0109, 0.1796, 0.8783], ["Al", 0.2712, 0.8993, 0.8669], ["Si", 0.2107, 0.6304, 0.8339], ["N", 0.3178, 0.0077, 0.7217], ["Si", 0.5943, 0.6841, 0.6689], ["O", 0.3098, 0.6288, 0.9601], ["Si", 0.6086, 0.6251, 0.7744], ["O", 0.5013, 0.8128, 0.7125], ["O", 0.5173, 0.5156, 0.9646], ["N", 0.992, 0.2838, 0.7217], ["N", 0.1945, 0.2481, 0.8754], ["N", 0.7558, 0.2036, 0.7839], ["Si", 0.5858, 0.4042, 0.7259], ["Si", 0.1781, 0.0272, 0.951], ["Si", 0.1525, 0.1412, 0.6605], ["O", 0.1803, 0.8875, 0.9657], ["O", 0.7113, 0.1772, 0.6942], ["Si", 0.002, 0.4535, 0.8829], ["O", 0.3981, 0.8982, 0.8922], ["Si", 0.1115, 0.422, 0.7397], ["N", 0.147, 0.3358, 0.9584], ["O", 0.8822, 0.8713, 0.9034], ["N", 0.6667, 0.3201, 0.9606], ["Si", 0.5875, 0.8795, 0.7431], ["O", 0.6554, 0.3215, 0.7427], ["N", 0.679, 0.3372, 0.646], ["O", 0.9716, 0.6158, 0.7961], ["O", 0.5669, 0.5256, 0.6473], ["O", 0.6677, 0.8066, 0.9648], ["N", 0.8517, 0.6522, 0.6467], ["O", 0.2068, 0.6123, 0.7977], ["O", 0.4567, 0.1286, 0.7759], ["Si", 0.2851, 0.1576, 0.8891], ["N", 0.2282, 0.7137, 0.6945], ["Si", 0.2805, 0.1469, 0.7213], ["O", 0.7446, 0.0259, 0.7382], ["Si", 0.0255, 0.8559, 0.9031], ["O", 0.9727, 0.3047, 0.8691], ["N", 0.0613, 0.8001, 0.8708], ["Si", 0.6811, 0.1828, 0.6596], ["O", 0.3317, 0.487, 0.9091], ["O", 0.3192, 0.0802, 0.8626], ["N", 0.0229, 0.0311, 0.9626], ["O", 0.474, 0.4752, 0.8675], ["O", 0.7386, 0.96, 0.8098], ["Si", 0.8038, 0.5615, 0.8042], ["Si", 0.7085, 0.7932, 0.8961], ["O", 0.0472, 0.5279, 0.645], ["Si", 0.7065, 0.4956, 0.6618], ["N", 0.1963, 0.808, 0.7559], ["Si", 0.9954, 0.1673, 0.9483], ["N", 0.786, 0.5885, 0.8408], ["O", 0.043, 0.8085, 0.698], ["O", 0.773, 0.6687, 0.7836], ["O", 0.4238, 0.2755, 0.9082], ["N", 0.2626, 0.5108, 0.8439], ["O", 0.9712, 0.1142, 0.7808], ["N", 0.8828, 0.5066, 0.8944], ["N", 0.1475, 0.8156, 0.6448], ["O", 0.9109, 0.0499, 0.8562], ["Si", 0.3559, 0.6632, 0.7038], ["O", 0.6484, 0.0223, 0.8603], ["Si", 0.9871, 0.5755, 0.9278], ["Si", 0.3019, 0.4315, 0.8714], ["O", 0.564, 0.5158, 0.7459], ["O", 0.9802, 0.5209, 0.962], ["O", 0.1392, 0.275, 0.6457]]}, "structure_after_r2scan": {"lattice_angstrom": [[9.228, 5.328, 0.0], [-9.228, 5.328, 0.0], [0.0, 0.0, 45.04]], "sites_fractional": [["Si", 0.0089, 0.5026, 0.6091], ["Si", 0.1668, 0.8314, 0.6074], ["Si", 0.9948, 0.9899, 0.6081], ["Si", 0.1624, 0.3221, 0.6103], ["Si", 0.3347, 0.6721, 0.607], ["Si", 0.3289, 0.1617, 0.6088], ["Si", 0.5104, 0.5022, 0.6095], ["Si", 0.6664, 0.8336, 0.608], ["Si", 0.5063, 0.0051, 0.6094], ["Si", 0.6706, 0.3314, 0.608], ["Si", 0.8383, 0.6622, 0.6082], ["Si", 0.8334, 0.1693, 0.6074], ["C", 0.1679, 0.6667, 0.5925], ["C", 0.336, 0.9996, 0.5954], ["C", 0.1632, 0.16, 0.5941], ["C", 0.3356, 0.4976, 0.5986], ["C", 0.5024, 0.836, 0.5942], ["C", 0.5, 0.3314, 0.5961], ["C", 0.6708, 0.6666, 0.5944], ["C", 0.8345, 0.0006, 0.5951], ["C", 0.668, 0.1671, 0.5929], ["C", 0.8374, 0.4973, 0.5944], ["C", 0.9997, 0.8301, 0.5938], ["C", 0.0041, 0.3338, 0.5953], ["Si", 0.1664, 0.6667, 0.5518], ["Si", 0.3341, 0.9998, 0.5529], ["Si", 0.1652, 0.165, 0.5524], ["Si", 0.3337, 0.4991, 0.5536], ["Si", 0.5004, 0.8345, 0.5525], ["Si", 0.4998, 0.333, 0.553], ["Si", 0.6673, 0.6664, 0.5526], ["Si", 0.8338, 0.0002, 0.5527], ["Si", 0.6666, 0.1668, 0.552], ["Si", 0.8344, 0.4994, 0.5526], ["Si", 0.9996, 0.8326, 0.5521], ["Si", 0.0009, 0.3337, 0.5529], ["C", 0.1667, 0.5, 0.5387], ["C", 0.3333, 0.8333, 0.5387], ["C", 0.1667, 1.0, 0.5387], ["C", 0.3333, 0.3333, 0.5387], ["C", 0.5, 0.6667, 0.5387], ["C", 0.5, 0.1667, 0.5387], ["C", 0.6667, 0.5, 0.5387], ["C", 0.8333, 0.8333, 0.5387], ["C", 0.6667, 1.0, 0.5387], ["C", 0.8333, 0.3333, 0.5387], ["C", 0.0, 0.6667, 0.5387], ["C", 0.0, 0.1667, 0.5387], ["Si", 0.1667, 0.5, 0.4966], ["Si", 0.3333, 0.8333, 0.4966], ["Si", 0.1667, 1.0, 0.4966], ["Si", 0.3333, 0.3333, 0.4966], ["Si", 0.5, 0.6667, 0.4966], ["Si", 0.5, 0.1667, 0.4966], ["Si", 0.6667, 0.5, 0.4966], ["Si", 0.8333, 0.8333, 0.4966], ["Si", 0.6667, 1.0, 0.4966], ["Si", 0.8333, 0.3333, 0.4966], ["Si", 0.0, 0.6667, 0.4966], ["Si", 0.0, 0.1667, 0.4966], ["C", 0.1667, 0.6667, 0.4826], ["C", 0.3333, 0.0, 0.4826], ["C", 0.1667, 0.1667, 0.4826], ["C", 0.3333, 0.5, 0.4826], ["C", 0.5, 0.8333, 0.4826], ["C", 0.5, 0.3333, 0.4826], ["C", 0.6667, 0.6667, 0.4826], ["C", 0.8333, 0.0, 0.4826], ["C", 0.6667, 0.1667, 0.4826], ["C", 0.8333, 0.5, 0.4826], ["C", 0.0, 0.8333, 0.4826], ["C", 0.0, 0.3333, 0.4826], ["Si", 0.1667, 0.6667, 0.4407], ["Si", 0.3333, 0.0, 0.4407], ["Si", 0.1667, 0.1667, 0.4407], ["Si", 0.3333, 0.5, 0.4407], ["Si", 0.5, 0.8333, 0.4407], ["Si", 0.5, 0.3333, 0.4407], ["Si", 0.6667, 0.6667, 0.4407], ["Si", 0.8333, 0.0, 0.4407], ["Si", 0.6667, 0.1667, 0.4407], ["Si", 0.8333, 0.5, 0.4407], ["Si", 0.0, 0.8333, 0.4407], ["Si", 0.0, 0.3333, 0.4407], ["C", 1.0, 0.5, 0.4269], ["C", 0.1667, 0.8333, 0.4269], ["C", 0.0, 0.0, 0.4269], ["C", 0.1667, 0.3333, 0.4269], ["C", 0.3333, 0.6667, 0.4269], ["C", 0.3333, 0.1667, 0.4269], ["C", 0.5, 0.5, 0.4269], ["C", 0.6667, 0.8333, 0.4269], ["C", 0.5, 1.0, 0.4269], ["C", 0.6667, 0.3333, 0.4269], ["C", 0.8333, 0.6667, 0.4269], ["C", 0.8333, 0.1667, 0.4269], ["Si", 1.0, 0.5, 0.3848], ["Si", 0.1667, 0.8333, 0.3848], ["Si", 0.0, 0.0, 0.3848], ["Si", 0.1667, 0.3333, 0.3848], ["Si", 0.3333, 0.6667, 0.3848], ["Si", 0.3333, 0.1667, 0.3848], ["Si", 0.5, 0.5, 0.3848], ["Si", 0.6667, 0.8333, 0.3848], ["Si", 0.5, 1.0, 0.3848], ["Si", 0.6667, 0.3333, 0.3848], ["Si", 0.8333, 0.6667, 0.3848], ["Si", 0.8333, 0.1667, 0.3848], ["C", 0.1667, 0.6667, 0.3708], ["C", 0.3333, 0.0, 0.3708], ["C", 0.1667, 0.1667, 0.3708], ["C", 0.3333, 0.5, 0.3708], ["C", 0.5, 0.8333, 0.3708], ["C", 0.5, 0.3333, 0.3708], ["C", 0.6667, 0.6667, 0.3708], ["C", 0.8333, 0.0, 0.3708], ["C", 0.6667, 0.1667, 0.3708], ["C", 0.8333, 0.5, 0.3708], ["C", 0.0, 0.8333, 0.3708], ["C", 0.0, 0.3333, 0.3708], ["H", 0.1667, 0.6667, 0.3471], ["H", 0.3333, 0.0, 0.3471], ["H", 0.1667, 0.1667, 0.3471], ["H", 0.3333, 0.5, 0.3471], ["H", 0.5, 0.8333, 0.3471], ["H", 0.5, 0.3333, 0.3471], ["H", 0.6667, 0.6667, 0.3471], ["H", 0.8333, 0.0, 0.3471], ["H", 0.6667, 0.1667, 0.3471], ["H", 0.8333, 0.5, 0.3471], ["H", 0.0, 0.8333, 0.3471], ["H", 0.0, 0.3333, 0.3471], ["Si", 0.9926, 0.5049, 0.9982], ["Si", 0.168, 0.8419, 0.0008], ["Si", 0.9992, 0.0028, 0.0009], ["Si", 0.1639, 0.3354, 0.9984], ["Si", 0.3273, 0.66, 0.9971], ["Si", 0.333, 0.1697, 0.0014], ["Si", 0.4993, 0.4991, 0.0013], ["Si", 0.665, 0.8303, 0.0007], ["Si", 0.5002, 0.0022, 0.0002], ["Si", 0.6654, 0.3312, 0.9979], ["Si", 0.8285, 0.6659, 0.0018], ["Si", 0.8335, 0.1663, 0.0005], ["C", 0.1654, 0.6692, 0.0116], ["C", 0.336, 0.0036, 0.015], ["C", 0.1658, 0.1706, 0.0147], ["C", 0.3308, 0.4989, 0.013], ["C", 0.4951, 0.8302, 0.0117], ["C", 0.5004, 0.3339, 0.0138], ["C", 0.6632, 0.6658, 0.0161], ["C", 0.8309, 0.9989, 0.0143], ["C", 0.6675, 0.1662, 0.014], ["C", 0.8291, 0.4992, 0.014], ["C", 0.9976, 0.834, 0.0142], ["C", 0.9986, 0.3382, 0.0128], ["Si", 0.1666, 0.667, 0.0549], ["Si", 0.3343, 0.0008, 0.0562], ["Si", 0.1667, 0.1681, 0.056], ["Si", 0.3324, 0.4993, 0.0554], ["Si", 0.4984, 0.8321, 0.055], ["Si", 0.5004, 0.3334, 0.0557], ["Si", 0.666, 0.6663, 0.0567], ["Si", 0.8328, 0.9995, 0.056], ["Si", 0.6671, 0.1668, 0.0557], ["Si", 0.8322, 0.499, 0.0556], ["Si", 0.9994, 0.8335, 0.056], ["Si", 0.9997, 0.3346, 0.0552], ["C", 0.1667, 0.5, 0.0698], ["C", 0.3333, 0.8333, 0.0698], ["C", 0.1667, 1.0, 0.0698], ["C", 0.3333, 0.3333, 0.0698], ["C", 0.5, 0.6667, 0.0698], ["C", 0.5, 0.1667, 0.0698], ["C", 0.6667, 0.5, 0.0698], ["C", 0.8333, 0.8333, 0.0698], ["C", 0.6667, 1.0, 0.0698], ["C", 0.8333, 0.3333, 0.0698], ["C", 0.0, 0.6667, 0.0698], ["C", 0.0, 0.1667, 0.0698], ["Si", 0.1667, 0.5, 0.1118], ["Si", 0.3333, 0.8333, 0.1118], ["Si", 0.1667, 1.0, 0.1118], ["Si", 0.3333, 0.3333, 0.1118], ["Si", 0.5, 0.6667, 0.1118], ["Si", 0.5, 0.1667, 0.1118], ["Si", 0.6667, 0.5, 0.1118], ["Si", 0.8333, 0.8333, 0.1118], ["Si", 0.6667, 1.0, 0.1118], ["Si", 0.8333, 0.3333, 0.1118], ["Si", 0.0, 0.6667, 0.1118], ["Si", 0.0, 0.1667, 0.1118], ["C", 0.1667, 0.6667, 0.1258], ["C", 0.3333, 0.0, 0.1258], ["C", 0.1667, 0.1667, 0.1258], ["C", 0.3333, 0.5, 0.1258], ["C", 0.5, 0.8333, 0.1258], ["C", 0.5, 0.3333, 0.1258], ["C", 0.6667, 0.6667, 0.1258], ["C", 0.8333, 0.0, 0.1258], ["C", 0.6667, 0.1667, 0.1258], ["C", 0.8333, 0.5, 0.1258], ["C", 0.0, 0.8333, 0.1258], ["C", 0.0, 0.3333, 0.1258], ["Si", 0.1667, 0.6667, 0.1677], ["Si", 0.3333, 0.0, 0.1677], ["Si", 0.1667, 0.1667, 0.1677], ["Si", 0.3333, 0.5, 0.1677], ["Si", 0.5, 0.8333, 0.1677], ["Si", 0.5, 0.3333, 0.1677], ["Si", 0.6667, 0.6667, 0.1677], ["Si", 0.8333, 0.0, 0.1677], ["Si", 0.6667, 0.1667, 0.1677], ["Si", 0.8333, 0.5, 0.1677], ["Si", 0.0, 0.8333, 0.1677], ["Si", 0.0, 0.3333, 0.1677], ["C", 1.0, 0.5, 0.1816], ["C", 0.1667, 0.8333, 0.1816], ["C", 0.0, 0.0, 0.1816], ["C", 0.1667, 0.3333, 0.1816], ["C", 0.3333, 0.6667, 0.1816], ["C", 0.3333, 0.1667, 0.1816], ["C", 0.5, 0.5, 0.1816], ["C", 0.6667, 0.8333, 0.1816], ["C", 0.5, 1.0, 0.1816], ["C", 0.6667, 0.3333, 0.1816], ["C", 0.8333, 0.6667, 0.1816], ["C", 0.8333, 0.1667, 0.1816], ["Si", 1.0, 0.5, 0.2236], ["Si", 0.1667, 0.8333, 0.2236], ["Si", 0.0, 0.0, 0.2236], ["Si", 0.1667, 0.3333, 0.2236], ["Si", 0.3333, 0.6667, 0.2236], ["Si", 0.3333, 0.1667, 0.2236], ["Si", 0.5, 0.5, 0.2236], ["Si", 0.6667, 0.8333, 0.2236], ["Si", 0.5, 1.0, 0.2236], ["Si", 0.6667, 0.3333, 0.2236], ["Si", 0.8333, 0.6667, 0.2236], ["Si", 0.8333, 0.1667, 0.2236], ["C", 0.1667, 0.6667, 0.2376], ["C", 0.3333, 0.0, 0.2376], ["C", 0.1667, 0.1667, 0.2376], ["C", 0.3333, 0.5, 0.2376], ["C", 0.5, 0.8333, 0.2376], ["C", 0.5, 0.3333, 0.2376], ["C", 0.6667, 0.6667, 0.2376], ["C", 0.8333, 0.0, 0.2376], ["C", 0.6667, 0.1667, 0.2376], ["C", 0.8333, 0.5, 0.2376], ["C", 0.0, 0.8333, 0.2376], ["C", 0.0, 0.3333, 0.2376], ["H", 0.1667, 0.6667, 0.2614], ["H", 0.3333, 0.0, 0.2614], ["H", 0.1667, 0.1667, 0.2614], ["H", 0.3333, 0.5, 0.2614], ["H", 0.5, 0.8333, 0.2614], ["H", 0.5, 0.3333, 0.2614], ["H", 0.6667, 0.6667, 0.2614], ["H", 0.8333, 0.0, 0.2614], ["H", 0.6667, 0.1667, 0.2614], ["H", 0.8333, 0.5, 0.2614], ["H", 0.0, 0.8333, 0.2614], ["H", 0.0, 0.3333, 0.2614], ["Si", 0.8074, 0.0888, 0.7845], ["Si", 0.1403, 0.2087, 0.778], ["Si", 0.7347, 0.9473, 0.8445], ["O", 0.3199, 0.1616, 0.965], ["O", 0.9653, 0.15, 0.9132], ["Si", 0.3658, 0.9745, 0.7576], ["Si", 0.5688, 0.9768, 0.8926], ["O", 0.63, 0.1307, 0.9117], ["Si", 0.9981, 0.8015, 0.6633], ["N", 0.17, 0.0161, 0.9135], ["O", 0.4259, 0.6026, 0.6799], ["O", 0.1757, 0.3781, 0.7708], ["O", 0.2893, 0.7933, 0.8392], ["N", 0.5022, 0.5557, 0.8055], ["Si", 0.9257, 0.6257, 0.8632], ["O", 0.8038, 0.6603, 0.966], ["O", 0.3257, 0.7028, 0.642], ["N", 0.6657, 0.8322, 0.6455], ["O", 0.8618, 0.0511, 0.6886], ["O", 0.203, 0.1508, 0.7518], ["O", 0.0452, 0.5239, 0.7497], ["Si", 0.6636, 0.6604, 0.9519], ["O", 0.675, 0.3956, 0.7964], ["O", 0.2325, 0.2537, 0.8078], ["O", 0.5109, 0.0154, 0.9634], ["O", 0.8175, 0.1796, 0.6429], ["O", 0.2953, 0.1495, 0.6446], ["O", 0.2747, 0.5319, 0.7271], ["O", 0.6417, 0.8907, 0.9086], ["Si", 0.181, 0.6828, 0.6586], ["O", 0.0405, 0.5539, 0.8507], ["Si", 0.8092, 0.9057, 0.6712], ["Si", 0.6364, 0.2521, 0.7767], ["O", 0.6877, 0.4756, 0.6971], ["Si", 0.8366, 0.1494, 0.7132], ["O", 0.0096, 0.7343, 0.9276], ["Si", 0.103, 0.6448, 0.7752], ["Si", 0.1839, 0.8243, 0.7173], ["O", 0.5344, 0.0422, 0.6453], ["Si", 0.2211, 0.4899, 0.9368], ["O", 0.4773, 0.914, 0.7621], ["Si", 0.6059, 0.1641, 0.9448], ["N", 0.1061, 0.5171, 0.9142], ["N", 0.9909, 0.9648, 0.6498], ["O", 0.6042, 0.7582, 0.7607], ["Al", 0.4941, 0.4566, 0.9081], ["N", 0.7401, 0.7532, 0.6912], ["Al", 0.6084, 0.5995, 0.8409], ["N", 0.672, 0.7772, 0.8582], ["N", 0.642, 0.6345, 0.9153], ["O", 0.8499, 0.1562, 0.964], ["Al", 0.3071, 0.4443, 0.8073], ["O", 0.424, 0.2926, 0.7122], ["O", 0.1636, 0.1255, 0.6952], ["Si", 0.007, 0.1748, 0.878], ["Al", 0.2704, 0.8955, 0.8669], ["Si", 0.2087, 0.6255, 0.8338], ["N", 0.3159, 0.006, 0.7218], ["Si", 0.5929, 0.6819, 0.6696], ["O", 0.3071, 0.625, 0.9604], ["Si", 0.6035, 0.6184, 0.7748], ["O", 0.5002, 0.8149, 0.7127], ["O", 0.516, 0.515, 0.9647], ["N", 0.9924, 0.2813, 0.7222], ["N", 0.1907, 0.2428, 0.8756], ["N", 0.7572, 0.2062, 0.7847], ["Si", 0.5831, 0.3992, 0.7261], ["Si", 0.1754, 0.0232, 0.9509], ["Si", 0.1519, 0.1395, 0.6607], ["O", 0.1779, 0.8845, 0.9659], ["O", 0.7093, 0.1708, 0.695], ["Si", 0.0005, 0.4509, 0.8828], ["O", 0.3964, 0.8964, 0.8928], ["Si", 0.1107, 0.4208, 0.7405], ["N", 0.1447, 0.3328, 0.9586], ["O", 0.8798, 0.8667, 0.903], ["N", 0.6657, 0.3187, 0.9606], ["Si", 0.5814, 0.8741, 0.7441], ["O", 0.6506, 0.3138, 0.7423], ["N", 0.6804, 0.3354, 0.6468], ["O", 0.9693, 0.6165, 0.796], ["O", 0.566, 0.5237, 0.6476], ["O", 0.6661, 0.8053, 0.9648], ["N", 0.8506, 0.6504, 0.647], ["O", 0.2033, 0.61, 0.7976], ["O", 0.4538, 0.126, 0.7763], ["Si", 0.2831, 0.1538, 0.8891], ["N", 0.2261, 0.712, 0.6949], ["Si", 0.2794, 0.1453, 0.7212], ["O", 0.7438, 0.0229, 0.7413], ["Si", 0.0237, 0.8526, 0.9027], ["O", 0.97, 0.3013, 0.8695], ["N", 0.0605, 0.7971, 0.8706], ["Si", 0.6817, 0.1803, 0.6603], ["O", 0.328, 0.4826, 0.9093], ["O", 0.3189, 0.0767, 0.8628], ["N", 0.0218, 0.0291, 0.9627], ["O", 0.471, 0.4715, 0.8677], ["O", 0.7327, 0.9569, 0.8084], ["Si", 0.801, 0.5603, 0.8039], ["Si", 0.7065, 0.7913, 0.8953], ["O", 0.0471, 0.526, 0.6452], ["Si", 0.7067, 0.4941, 0.6624], ["N", 0.1938, 0.8065, 0.7562], ["Si", 0.9942, 0.1642, 0.9481], ["N", 0.7838, 0.585, 0.8407], ["O", 0.0397, 0.8049, 0.6983], ["O", 0.7698, 0.6687, 0.7836], ["O", 0.4204, 0.272, 0.9085], ["N", 0.2585, 0.5046, 0.844], ["O", 0.9672, 0.1096, 0.7803], ["N", 0.883, 0.506, 0.8943], ["N", 0.1458, 0.8132, 0.6453], ["O", 0.9053, 0.0459, 0.8558], ["Si", 0.3548, 0.6632, 0.7045], ["O", 0.6436, 0.0179, 0.8595], ["Si", 0.985, 0.5733, 0.9276], ["Si", 0.2984, 0.4261, 0.8715], ["O", 0.5606, 0.5091, 0.7463], ["O", 0.9794, 0.5219, 0.9622], ["O", 0.1388, 0.2736, 0.646]]}, "definitions": "The barrier for holes is the channel's valence edge less the insulator's, and that for electrons is the insulator's conduction edge less the channel's. By our own rule, the glass's valence edge passes over one filled level for every 20 anions, which in oxides usually puts it 0.2 to 0.7 eV under the highest, and with nitrogen can put it further. Its conduction edge passes over up to as many empty levels that are spread over fewer than ten atoms.", "run_times": ["r²SCAN and HSE06 on the channel's crystal (8 atoms): 8 s on 16 vCPUs (Intel Xeon).", "melt, quench and vibrations of the glass with PET-MAD, 6 runs (121 atoms): 1,968 to 2,342 s each on 4 vCPUs (AMD EPYC).", "r²SCAN relaxation of the glass in the DFT code, 6 runs (121 atoms): 79 to 375 s each on 16 vCPUs (AMD EPYC, Intel Xeon).", "levels of the glass in the DFT code, once with HSE06 and twice with dielectric-dependent PBE0, 6 runs (121 atoms): 205 to 461 s each on 16 vCPUs (AMD EPYC, Intel Xeon).", "melt and quench of the insulator on the channel with PET-MAD, 10 runs (289 atoms): 1,358 to 1,870 s each on 16 vCPUs (AMD EPYC).", "r²SCAN relaxation of the stack in the DFT code, 10 runs (385 atoms): 147 to 444 s each on 16 vCPUs (AMD EPYC, Intel Xeon)."]}